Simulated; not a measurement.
{"material": "amorphous Ti₀.₉Sc₀.₁O₁.₉₅ on monolayer MoTe₂", "family": "amorphous insulators on monolayer channels", "design": {"channel": "MoTe2", "host": "Ti", "guest": "Sc", "share": 0.1, "nitrogen": 0}, "what": "one periodic stack of amorphous Ti₀.₉Sc₀.₁O₁.₉₅ and monolayer MoTe₂, with two interfaces", "formula": "Mo12Sc4Ti40H8O90Te24", "method": "A stack is periodic, with one perfect trigonal prismatic sheet of 12 formula units between the two faces of a film of the insulator. The film was melted and quenched alone by the learned potential PET-MAD, with every mass set to 25 u, and four hydrogens on each face, which extra anions balance (two H₂O in an oxide). Restraints kept it within 21 Å, the anions apart, and each hydrogen on an anion near its face. That potential, with D3's dispersion, laid the sheet on the film and set the stack's height. Then r²SCAN+rVV10 relaxed its atoms for up to about eight steps at Γ, and r²SCAN at one other k-point lined up the sheet and the film's middle by the potentials at their atoms. The insulator's edges are medians over 6 cells of the glass alone, which PET-MAD quenched and r²SCAN relaxed. They are from PBE0 with 1/ε∞ of exact exchange, in one snapshot of PET-MAD's zero-point and 300 K vibrations. The sheet is cut from the 2H crystal, as r²SCAN+rVV10 relaxes that. Its edges are the free sheet's in HSE06, each moved as spin–orbit coupling moves r²SCAN's. The code is our DFT code, but for the crystal, the spin–orbit shifts and the glass's ε∞, which are VASP's.", "check_against_measurements": {"summary": "This method failed its check, against 20 barriers for holes by photoemission on MoS₂ and WS₂ of one or more layers. A change of insulator was 1.31 eV off (root mean square), where 0.5 was allowed and predicting no change gives 1.28. The values were 1.0 eV off, and the worst, one each of TiO₂ and ZnO, 2.5 eV. Three changes of channel on silica were 0.95 eV off, against 0.57. Six conduction edges by internal photoemission were from 0.4 eV too low to 1.4 eV too high. These figures are from before hydrogen was tethered to the anions in the melt. The channel's gap, which the barrier for electrons subtracts, is unchecked, as are the density, the permittivity and the bonds.", "properties": {}}, "caveats": ["The barriers rest on the dipoles of the film's faces, which the potential and the assumed amount of hydrogen set, and the standard errors leave that out. The potential feels no long-range field, and nothing keeps a film unpolarised. So a stack's barriers are for the film's middle, between faces whose own can differ by 2 eV. An insulator that is grown on a sheet may meet it quite differently, and its screening of the sheet's gap isn't included.", "A stack has a gap if r²SCAN gives it over 0.3 eV at its one k-point. The others are averaged in, and the mean is unsound if they are the majority.", "By our own rule, a cell is partly crystallised if its cations' strongest Bragg peak is over half a perfect crystal's. Glassy ones have 0.15 to 0.4 of it, and some lie between.", "The hybrid's gaps of these glasses can miss those of real films by about 2 eV either way. Silica's is 9.9 eV against a measured 8.9 (Afanas'ev and Stesmans, 2000).", "The quick quench leaves defects in some films, such as molecules of water, or silicon with under four anions."], "this_stack": {"electron_barrier_ev": 0.165, "hole_barrier_ev": 3.231, "r2scan_gap_at_one_k_point_ev": 1.044}, "mean_of_all_stacks": {"electron_barrier_ev": -0.042, "hole_barrier_ev": 3.437, "percent_with_a_gap": 100.0}, "partly_crystallised": false, "strongest_bragg_peak_of_the_cations": 0.22, "closest_pair_across_without_hydrogen": {"atoms": "Te–O", "angstrom": 3.2}, "hydrogens_on_no_anion": 0, "quench_ps": 14.7, "structure_from_learned_potential": {"lattice_angstrom": [[12.271, 0.0, 0.0], [-6.135, 10.627, 0.0], [0.0, 0.0, 22.626]], "sites_fractional": [["Mo", 0.1475, 0.6507, 0.0735], ["Te", 0.8145, 0.3171, 0.9944], ["Te", 0.8132, 0.318, 0.154], ["Mo", 0.3142, 0.984, 0.0734], ["Te", 0.9811, 0.6506, 0.9935], ["Te", 0.9816, 0.6511, 0.1527], ["Mo", 0.1481, 0.1514, 0.0734], ["Te", 0.815, 0.8177, 0.9936], ["Te", 0.8147, 0.8172, 0.153], ["Mo", 0.3145, 0.4833, 0.0728], ["Te", 0.9807, 0.1528, 0.995], ["Te", 0.9816, 0.1504, 0.1534], ["Mo", 0.4815, 0.8179, 0.0732], ["Te", 0.1439, 0.4801, 0.9955], ["Te", 0.1492, 0.485, 0.1529], ["Mo", 0.4813, 0.3175, 0.073], ["Te", 0.1473, 0.9841, 0.9942], ["Te", 0.1481, 0.9843, 0.1525], ["Mo", 0.6489, 0.651, 0.0731], ["Te", 0.3148, 0.317, 0.9931], ["Te", 0.3151, 0.3179, 0.1525], ["Mo", 0.8152, 0.9844, 0.0737], ["Te", 0.4824, 0.6509, 0.9941], ["Te", 0.4808, 0.6503, 0.1513], ["Mo", 0.6481, 0.1515, 0.0739], ["Te", 0.3145, 0.8175, 0.9937], ["Te", 0.3145, 0.8174, 0.1525], ["Mo", 0.8148, 0.4844, 0.0735], ["Te", 0.481, 0.1498, 0.9942], ["Te", 0.4804, 0.1507, 0.1527], ["Mo", 0.981, 0.8174, 0.0734], ["Te", 0.6485, 0.4843, 0.9934], ["Te", 0.6475, 0.4839, 0.1525], ["Mo", 0.9795, 0.317, 0.0753], ["Te", 0.6488, 0.985, 0.9947], ["Te", 0.6483, 0.9846, 0.1524], ["O", 0.8591, 0.0519, 0.5583], ["Sc", 0.3955, 0.5502, 0.7204], ["Ti", 0.4104, 0.6998, 0.323], ["O", 0.9226, 0.6972, 0.6323], ["Ti", 0.1585, 0.4275, 0.5014], ["Ti", 0.001, 0.096, 0.693], ["Ti", 0.0762, 0.7941, 0.5905], ["Ti", 0.8985, 0.0304, 0.8299], ["Ti", 0.667, 0.6437, 0.5294], ["Ti", 0.9366, 0.967, 0.542], ["O", 0.2131, 0.4571, 0.668], ["O", 0.0672, 0.9192, 0.5568], ["O", 0.687, 0.7914, 0.6836], ["O", 0.8028, 0.2102, 0.5864], ["O", 0.727, 0.63, 0.8195], ["O", 0.0934, 0.123, 0.514], ["O", 0.1637, 0.7423, 0.4336], ["O", 0.9165, 0.3832, 0.6925], ["Ti", 0.8856, 0.2406, 0.6605], ["O", 0.5114, 0.298, 0.8691], ["O", 0.7434, 0.1813, 0.4594], ["O", 0.2387, 0.9959, 0.4743], ["O", 0.8219, 0.6759, 0.4788], ["O", 0.9878, 0.8008, 0.4015], ["Sc", 0.9073, 0.3394, 0.4181], ["O", 0.5922, 0.4788, 0.5122], ["O", 0.2494, 0.5944, 0.7542], ["O", 0.1112, 0.6292, 0.6715], ["O", 0.2505, 0.5736, 0.322], ["O", 0.3909, 0.4141, 0.6605], ["O", 0.0465, 0.6713, 0.5298], ["O", 0.3966, 0.8067, 0.4957], ["O", 0.2049, 0.5803, 0.5626], ["O", 0.7998, 0.8053, 0.565], ["Ti", 0.8184, 0.3531, 0.5371], ["Sc", 0.9559, 0.6315, 0.4515], ["Ti", 0.3867, 0.9622, 0.3646], ["O", 0.4995, 0.2958, 0.6426], ["O", 0.7659, 0.0591, 0.8518], ["O", 0.4584, 0.0203, 0.4386], ["O", 0.2423, 0.9623, 0.3474], ["O", 0.2453, 0.0429, 0.7513], ["Ti", 0.2346, 0.602, 0.6424], ["O", 0.5721, 0.2702, 0.4269], ["Ti", 0.6225, 0.1611, 0.4013], ["Ti", 0.5027, 0.3554, 0.4592], ["O", 0.9257, 0.1708, 0.4082], ["O", 0.3457, 0.253, 0.4894], ["O", 0.2355, 0.379, 0.5561], ["O", 0.7304, 0.4694, 0.6841], ["Ti", 0.5425, 0.0646, 0.7218], ["O", 0.4747, 0.6963, 0.398], ["O", 0.4992, 0.1102, 0.7893], ["Ti", 0.7014, 0.0343, 0.5628], ["O", 0.3868, 0.1021, 0.5599], ["Ti", 0.064, 0.1629, 0.4376], ["O", 0.8973, 0.9476, 0.4622], ["O", 0.1611, 0.874, 0.6591], ["Ti", 0.8197, 0.78, 0.6458], ["O", 0.5127, 0.0886, 0.3297], ["Ti", 0.5822, 0.4695, 0.6637], ["O", 0.657, 0.9302, 0.4908], ["O", 0.3392, 0.7952, 0.3517], ["O", 0.7903, 0.9087, 0.3705], ["Ti", 0.2142, 0.706, 0.5087], ["O", 0.2088, 0.8018, 0.7747], ["O", 0.7673, 0.2797, 0.3538], ["O", 0.6481, 0.1785, 0.6684], ["Ti", 0.2735, 0.9222, 0.714], ["O", 0.1194, 0.0828, 0.3905], ["O", 0.4942, 0.4518, 0.3999], ["O", 0.5025, 0.8181, 0.2648], ["O", 0.6283, 0.9799, 0.7463], ["O", 0.8885, 0.469, 0.5917], ["Ti", 0.4006, 0.1734, 0.8207], ["O", 0.8453, 0.7579, 0.731], ["Ti", 0.5501, 0.8338, 0.6889], ["O", 0.6637, 0.602, 0.6141], ["Ti", 0.7658, 0.0251, 0.4235], ["O", 0.9428, 0.9554, 0.6466], ["Ti", 0.3961, 0.9756, 0.517], ["O", 0.2441, 0.1754, 0.6134], ["Ti", 0.246, 0.1182, 0.533], ["O", 0.0335, 0.2338, 0.6389], ["O", 0.0793, 0.5384, 0.8276], ["O", 0.5674, 0.5533, 0.7286], ["O", 0.1635, 0.3311, 0.4397], ["O", 0.6504, 0.2988, 0.5539], ["O", 0.9456, 0.5969, 0.7505], ["O", 0.2568, 0.8426, 0.5601], ["O", 0.4061, 0.0818, 0.6765], ["O", 0.2458, 0.1819, 0.8451], ["O", 0.6348, 0.9359, 0.625], ["O", 0.7372, 0.6692, 0.3578], ["O", 0.4111, 0.6892, 0.6586], ["O", 0.421, 0.896, 0.7], ["O", 0.4074, 0.2794, 0.7576], ["Sc", 0.1194, 0.9879, 0.8297], ["O", 0.0136, 0.5231, 0.3824], ["Ti", 0.1192, 0.6379, 0.76], ["O", 0.0041, 0.8032, 0.8366], ["Ti", 0.6781, 0.7116, 0.7628], ["O", 0.8708, 0.119, 0.7146], ["Ti", 0.5467, 0.1865, 0.6054], ["Ti", 0.83, 0.7859, 0.418], ["Ti", 0.1806, 0.6247, 0.3837], ["O", 0.3314, 0.4488, 0.7952], ["O", 0.7587, 0.8678, 0.8129], ["O", 0.65, 0.0122, 0.3774], ["Ti", 0.3406, 0.193, 0.6882], ["O", 0.3041, 0.5987, 0.881], ["Ti", 0.636, 0.9178, 0.8201], ["Ti", 0.1968, 0.4908, 0.822], ["Ti", 0.5219, 0.7656, 0.4792], ["Ti", 0.5772, 0.6134, 0.3798], ["O", 0.6542, 0.7161, 0.4508], ["O", 0.5095, 0.6133, 0.3013], ["Ti", 0.8918, 0.523, 0.6687], ["Ti", 0.8857, 0.6869, 0.7929], ["O", 0.5254, 0.6719, 0.5376], ["O", 0.0132, 0.0428, 0.7715], ["O", 0.5034, 0.8491, 0.8705], ["O", 0.1867, 0.2196, 0.7111], ["Ti", 0.2245, 0.3235, 0.629], ["O", 0.9918, 0.3626, 0.5034], ["Ti", 0.2254, 0.2788, 0.7909], ["O", 0.986, 0.0102, 0.883], ["O", 0.8444, 0.4416, 0.4671], ["O", 0.2238, 0.5756, 0.4527], ["O", 0.5457, 0.0434, 0.5569], ["O", 0.2948, 0.0127, 0.8648], ["O", 0.5348, 0.7397, 0.7658], ["O", 0.1042, 0.3089, 0.8196], ["Ti", 0.1428, 0.9509, 0.4069], ["H", 0.7552, 0.3006, 0.3144], ["H", 0.5648, 0.641, 0.2675], ["H", 0.744, 0.8885, 0.334], ["H", 0.515, 0.9017, 0.2691], ["H", 0.5577, 0.3828, 0.854], ["H", 0.4385, 0.7607, 0.8663], ["H", 0.3144, 0.9478, 0.8552], ["H", 0.2653, 0.6436, 0.8976]]}, "structure_after_r2scan": {"lattice_angstrom": [[12.271, 0.0, 0.0], [-6.135, 10.627, 0.0], [0.0, 0.0, 22.626]], "sites_fractional": [["Mo", 0.0945, 0.6676, 0.0931], ["Te", 0.7595, 0.3319, 0.0119], ["Te", 0.7603, 0.3317, 0.1729], ["Mo", 0.2611, 0.9972, 0.0935], ["Te", 0.9277, 0.6659, 0.013], ["Te", 0.9274, 0.666, 0.1727], ["Mo", 0.0943, 0.1666, 0.0922], ["Te", 0.7602, 0.8319, 0.012], ["Te", 0.7609, 0.8328, 0.1729], ["Mo", 0.2586, 0.495, 0.0919], ["Te", 0.9265, 0.1643, 0.0125], ["Te", 0.9265, 0.1644, 0.1719], ["Mo", 0.4251, 0.8327, 0.0931], ["Te", 0.0914, 0.4985, 0.0142], ["Te", 0.0919, 0.4969, 0.1714], ["Mo", 0.4228, 0.3297, 0.0923], ["Te", 0.095, 0.9979, 0.0139], ["Te", 0.0931, 0.9986, 0.1719], ["Mo", 0.5951, 0.6679, 0.0929], ["Te", 0.259, 0.3305, 0.0113], ["Te", 0.2588, 0.331, 0.1728], ["Mo", 0.7606, 0.9975, 0.0923], ["Te", 0.4274, 0.6663, 0.0139], ["Te", 0.4227, 0.663, 0.1702], ["Mo", 0.5937, 0.1687, 0.0925], ["Te", 0.2604, 0.8323, 0.0128], ["Te", 0.2602, 0.8319, 0.1739], ["Mo", 0.7631, 0.4981, 0.0926], ["Te", 0.4248, 0.164, 0.0129], ["Te", 0.4261, 0.1657, 0.1727], ["Mo", 0.9251, 0.8309, 0.0926], ["Te", 0.5937, 0.4985, 0.0141], ["Te", 0.5935, 0.4971, 0.1701], ["Mo", 0.9234, 0.3295, 0.0923], ["Te", 0.5932, 1.0, 0.0134], ["Te", 0.5943, 0.0016, 0.1707], ["O", 0.8724, 0.0502, 0.5515], ["Sc", 0.4067, 0.5478, 0.719], ["Ti", 0.4355, 0.7001, 0.3155], ["O", 0.9373, 0.6923, 0.6254], ["Ti", 0.1738, 0.4272, 0.4938], ["Ti", 0.0135, 0.0914, 0.687], ["Ti", 0.0911, 0.7927, 0.5839], ["Ti", 0.9541, 0.0966, 0.824], ["Ti", 0.6829, 0.642, 0.5229], ["Ti", 0.9505, 0.9663, 0.5363], ["O", 0.2239, 0.4538, 0.6636], ["O", 0.0841, 0.9211, 0.5522], ["O", 0.7017, 0.7913, 0.6784], ["O", 0.8166, 0.2075, 0.5823], ["O", 0.7418, 0.6348, 0.8141], ["O", 0.1066, 0.1217, 0.5069], ["O", 0.1786, 0.7408, 0.4248], ["O", 0.9336, 0.383, 0.6868], ["Ti", 0.904, 0.2417, 0.6547], ["O", 0.524, 0.2803, 0.8636], ["O", 0.7596, 0.181, 0.4557], ["O", 0.2504, 0.9943, 0.4668], ["O", 0.8331, 0.6711, 0.4716], ["O", 0.0009, 0.8017, 0.3957], ["Sc", 0.9236, 0.3399, 0.4112], ["O", 0.6041, 0.4745, 0.51], ["O", 0.2632, 0.5858, 0.7572], ["O", 0.1345, 0.6266, 0.6672], ["O", 0.2672, 0.5737, 0.3151], ["O", 0.4073, 0.4204, 0.6528], ["O", 0.0615, 0.6727, 0.5217], ["O", 0.4102, 0.8044, 0.4887], ["O", 0.2168, 0.5778, 0.5533], ["O", 0.8161, 0.8028, 0.5583], ["Ti", 0.8347, 0.3507, 0.5314], ["Sc", 0.9698, 0.6305, 0.4437], ["Ti", 0.4019, 0.9594, 0.3574], ["O", 0.5102, 0.291, 0.6408], ["O", 0.802, 0.0873, 0.8456], ["O", 0.4719, 0.0153, 0.4322], ["O", 0.258, 0.9607, 0.3409], ["O", 0.2562, 0.0348, 0.7466], ["Ti", 0.2504, 0.5973, 0.6327], ["O", 0.5867, 0.2653, 0.4268], ["Ti", 0.6371, 0.1586, 0.3967], ["Ti", 0.5171, 0.3517, 0.4563], ["O", 0.941, 0.1696, 0.4036], ["O", 0.3557, 0.2514, 0.4821], ["O", 0.2491, 0.3783, 0.5498], ["O", 0.7429, 0.467, 0.6755], ["Ti", 0.554, 0.0583, 0.7166], ["O", 0.4845, 0.686, 0.3924], ["O", 0.499, 0.0915, 0.7837], ["Ti", 0.7127, 0.0305, 0.559], ["O", 0.4032, 0.1039, 0.5519], ["Ti", 0.082, 0.165, 0.4306], ["O", 0.9082, 0.9448, 0.4565], ["O", 0.1756, 0.8653, 0.6541], ["Ti", 0.8276, 0.7745, 0.6405], ["O", 0.53, 0.0897, 0.3253], ["Ti", 0.5909, 0.4699, 0.6584], ["O", 0.669, 0.9266, 0.4865], ["O", 0.3598, 0.7943, 0.343], ["O", 0.7937, 0.9021, 0.3661], ["Ti", 0.228, 0.7048, 0.499], ["O", 0.2204, 0.7907, 0.7701], ["O", 0.7804, 0.2797, 0.3495], ["O", 0.658, 0.1752, 0.6633], ["Ti", 0.2848, 0.9133, 0.7108], ["O", 0.1324, 0.0825, 0.3821], ["O", 0.5118, 0.4432, 0.3947], ["O", 0.5776, 0.8426, 0.286], ["O", 0.6424, 0.9779, 0.7416], ["O", 0.9095, 0.4671, 0.5851], ["Ti", 0.4073, 0.1604, 0.8172], ["O", 0.8602, 0.7549, 0.7244], ["Ti", 0.5593, 0.8285, 0.6863], ["O", 0.6789, 0.605, 0.6091], ["Ti", 0.7825, 0.0248, 0.4207], ["O", 0.9538, 0.9526, 0.6401], ["Ti", 0.4107, 0.9739, 0.5111], ["O", 0.2645, 0.1772, 0.606], ["Ti", 0.2595, 0.1163, 0.5261], ["O", 0.0488, 0.2294, 0.6326], ["O", 0.0718, 0.5112, 0.8174], ["O", 0.5828, 0.552, 0.7235], ["O", 0.1818, 0.3328, 0.4317], ["O", 0.6676, 0.2997, 0.5507], ["O", 0.9602, 0.5955, 0.742], ["O", 0.2711, 0.8418, 0.5523], ["O", 0.416, 0.0717, 0.6696], ["O", 0.2594, 0.177, 0.841], ["O", 0.6491, 0.9347, 0.6212], ["O", 0.7489, 0.6643, 0.3527], ["O", 0.4225, 0.6839, 0.6536], ["O", 0.4341, 0.8891, 0.6951], ["O", 0.4104, 0.2688, 0.7528], ["Sc", 0.1221, 0.9839, 0.8293], ["O", 0.0289, 0.5188, 0.3747], ["Ti", 0.1334, 0.6267, 0.754], ["O", 0.0148, 0.7993, 0.8301], ["Ti", 0.6969, 0.7201, 0.7596], ["O", 0.8888, 0.1217, 0.7105], ["Ti", 0.5601, 0.1864, 0.6008], ["Ti", 0.8416, 0.7853, 0.411], ["Ti", 0.1969, 0.622, 0.3736], ["O", 0.3262, 0.4284, 0.7888], ["O", 0.7769, 0.879, 0.8014], ["O", 0.6682, 0.016, 0.3742], ["Ti", 0.3507, 0.181, 0.6826], ["O", 0.2676, 0.5276, 0.8881], ["Ti", 0.6758, 0.9419, 0.8181], ["Ti", 0.1869, 0.4631, 0.8189], ["Ti", 0.5354, 0.7619, 0.4729], ["Ti", 0.5893, 0.6049, 0.375], ["O", 0.6674, 0.7138, 0.4453], ["O", 0.5147, 0.5949, 0.2985], ["Ti", 0.903, 0.5228, 0.662], ["Ti", 0.8984, 0.6826, 0.7862], ["O", 0.5374, 0.6681, 0.5312], ["O", 0.0368, 0.048, 0.7658], ["O", 0.5454, 0.8594, 0.8701], ["O", 0.2008, 0.2126, 0.7013], ["Ti", 0.2418, 0.3242, 0.6228], ["O", 0.0071, 0.3586, 0.4967], ["Ti", 0.2363, 0.261, 0.7822], ["O", 0.0081, 0.0364, 0.877], ["O", 0.862, 0.4409, 0.4614], ["O", 0.2379, 0.5745, 0.4445], ["O", 0.5586, 0.0408, 0.5521], ["O", 0.2959, 0.0046, 0.8629], ["O", 0.5411, 0.7286, 0.7569], ["O", 0.0937, 0.2739, 0.8125], ["Ti", 0.1566, 0.9516, 0.3991], ["H", 0.7716, 0.3029, 0.3099], ["H", 0.5497, 0.578, 0.2633], ["H", 0.7362, 0.8783, 0.3326], ["H", 0.6003, 0.9283, 0.2949], ["H", 0.5664, 0.3706, 0.8597], ["H", 0.4814, 0.7721, 0.8657], ["H", 0.3132, 0.9363, 0.8597], ["H", 0.2304, 0.5618, 0.9147]]}, "definitions": "The barrier for holes is the channel's valence edge less the insulator's, and that for electrons is the insulator's conduction edge less the channel's. By our own rule, the glass's valence edge passes over one filled level for every 20 anions, which in oxides usually puts it 0.2 to 0.7 eV under the highest, and with nitrogen can put it further. Its conduction edge passes over up to as many empty levels that are spread over fewer than ten atoms.", "run_times": ["r²SCAN and HSE06 on the channel in our DFT code, 2 runs (3 to 12 atoms): 17 to 235 s each on 16 vCPUs (AMD EPYC, Intel Xeon).", "melt, quench and vibrations of the glass with PET-MAD, 6 runs (106 atoms): 1,578 to 1,669 s each on 4 vCPUs (AMD EPYC).", "r²SCAN relaxation of the glass in our DFT code, 6 runs (106 atoms): 140 to 824 s each on 16 vCPUs (AMD EPYC, Intel Xeon).", "levels of the glass in our DFT code, once with HSE06 and twice with dielectric-dependent PBE0, 6 runs (106 atoms): 296 to 1,146 s each on 16 vCPUs (AMD EPYC, Intel Xeon).", "melt and quench of the film with PET-MAD, 16 runs (142 atoms): 2,357 to 2,629 s each on 4 vCPUs (AMD EPYC).", "relaxation of the sheet on the film with PET-MAD and D3, 16 runs (178 atoms): 310 to 706 s each on 4 vCPUs (AMD EPYC, Intel Xeon).", "r²SCAN+rVV10 relaxation of the stack in our DFT code, 16 runs (178 atoms): 113 to 426 s each on 16 vCPUs (AMD EPYC, Intel Xeon)."]}